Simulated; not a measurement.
{"series": "Grain boundaries in Rh (fcc): the misorientation of the (114) twin, on other planes through [1-10]", "what_changes": "the plane's inclination to (114)", "about": "These values are gathered from the members' own records, and the series may have further members that aren't given here. A pair of members is compared in the methods that have both. The methods disagree on it if two put it in opposite orders, each by more than any stated margin, and it's otherwise too close to tell if one is within that margin. Signs are counted likewise. A percentage is null where the mean size is within the margin. Agreement between methods doesn't show that they're right.", "quantities": [{"quantity": "the boundary's energy, in J/m²", "methods_and_checks": ["DFT at 0 K in the DFT code, on the lowest form that a search with potentials found, but for any that was set aside. r²SCAN relaxed it, and PBEsol and RPBE are single points, scaled to their own bulk volumes. The parted faces keep the boundary's repeat, with no larger reconstruction, and may keep part of the boundary. This sort missed its lab check, of clean boundaries in metals. The median of three of our higher-energy boundaries stood for a polycrystal. The energies were measured hot, and ours are at 0 K. Works of separation are unchecked."], "members": [{"member": "0.0°, Σ9 (114)[1-10] symmetric tilt boundary", "r²SCAN": 1.258, "PBEsol": 1.342, "RPBE": 1.109}, {"member": "13.3°, Σ9 (5 5 11)/(1 1 13)[1-10] asymmetric tilt boundary", "note": "The grains are distorted even in their middles (an atom's neighbours lie up to 0.16 Å from their places), so the two boundaries interact. ", "r²SCAN": 1.195, "PBEsol": 1.295, "RPBE": 1.065}, {"member": "35.3°, Σ9 (111)/(-1-15)[1-10] asymmetric tilt boundary", "r²SCAN": 1.243, "PBEsol": 1.372, "RPBE": 1.116}, {"member": "54.7°, Σ9 (552)/(-1-12)[1-10] asymmetric tilt boundary", "r²SCAN": 1.307, "PBEsol": 1.458, "RPBE": 1.184}, {"member": "64.8°, Σ9 (771)/(-5-57)[1-10] asymmetric tilt boundary", "r²SCAN": 1.287, "PBEsol": 1.437, "RPBE": 1.163}, {"member": "74.2°, Σ9 (11 11 -1)/(-1-11)[1-10] asymmetric tilt boundary", "r²SCAN": 1.311, "PBEsol": 1.461, "RPBE": 1.182}, {"member": "90.0°, Σ9 (221)[1-10] symmetric tilt boundary", "r²SCAN": 1.179, "PBEsol": 1.328, "RPBE": 1.069}], "agreement": {"margin": 0.02, "all methods": {"on_each_member's_sign": {"agree": 7, "disagree": 0}, "on_each_pair's_order": {"agree": 15, "disagree": 0, "too_close_to_tell": 6}}, "PBEsol against r²SCAN": {"on_each_member's_sign": {"agree": 7, "disagree": 0}, "on_each_pair's_order": {"agree": 16, "disagree": 0, "too_close_to_tell": 5}, "mean_difference": 0.13, "mean_absolute_difference_as_percent_of_the_mean_size": 10.4, "mean_absolute_difference_in_changes_between_members_as_percent_of_their_mean_size": 48.5}, "RPBE against r²SCAN": {"on_each_member's_sign": {"agree": 7, "disagree": 0}, "on_each_pair's_order": {"agree": 16, "disagree": 0, "too_close_to_tell": 5}, "mean_difference": -0.127, "mean_absolute_difference_as_percent_of_the_mean_size": 10.2, "mean_absolute_difference_in_changes_between_members_as_percent_of_their_mean_size": 20.5}}}, {"quantity": "the work of separation, in J/m²", "methods_and_checks": ["DFT at 0 K in the DFT code, on the lowest form that a search with potentials found, but for any that was set aside. r²SCAN relaxed it, and PBEsol and RPBE are single points, scaled to their own bulk volumes. The parted faces keep the boundary's repeat, with no larger reconstruction, and may keep part of the boundary. This sort missed its lab check, of clean boundaries in metals. The median of three of our higher-energy boundaries stood for a polycrystal. The energies were measured hot, and ours are at 0 K. Works of separation are unchecked."], "members": [{"member": "0.0°, Σ9 (114)[1-10] symmetric tilt boundary", "r²SCAN": 4.35, "PBEsol": 4.74, "RPBE": 3.47}, {"member": "13.3°, Σ9 (5 5 11)/(1 1 13)[1-10] asymmetric tilt boundary", "note": "The grains are distorted even in their middles (an atom's neighbours lie up to 0.16 Å from their places), so the two boundaries interact. ", "r²SCAN": 4.22, "PBEsol": 4.57, "RPBE": 3.34}, {"member": "35.3°, Σ9 (111)/(-1-15)[1-10] asymmetric tilt boundary", "r²SCAN": 3.75, "PBEsol": 4.02, "RPBE": 2.92}, {"member": "54.7°, Σ9 (552)/(-1-12)[1-10] asymmetric tilt boundary", "r²SCAN": 3.88, "PBEsol": 4.18, "RPBE": 3.02}, {"member": "64.8°, Σ9 (771)/(-5-57)[1-10] asymmetric tilt boundary", "r²SCAN": 3.83, "PBEsol": 4.12, "RPBE": 2.98}, {"member": "74.2°, Σ9 (11 11 -1)/(-1-11)[1-10] asymmetric tilt boundary", "r²SCAN": 3.58, "PBEsol": 3.87, "RPBE": 2.79}, {"member": "90.0°, Σ9 (221)[1-10] symmetric tilt boundary", "r²SCAN": 3.84, "PBEsol": 4.14, "RPBE": 3.0}], "agreement": {"margin": 0.04, "all methods": {"on_each_member's_sign": {"agree": 7, "disagree": 0}, "on_each_pair's_order": {"agree": 18, "disagree": 0, "too_close_to_tell": 3}}, "PBEsol against r²SCAN": {"on_each_member's_sign": {"agree": 7, "disagree": 0}, "on_each_pair's_order": {"agree": 19, "disagree": 0, "too_close_to_tell": 2}, "mean_difference": 0.313, "mean_absolute_difference_as_percent_of_the_mean_size": 8.0, "mean_absolute_difference_in_changes_between_members_as_percent_of_their_mean_size": 14.8}, "RPBE against r²SCAN": {"on_each_member's_sign": {"agree": 7, "disagree": 0}, "on_each_pair's_order": {"agree": 18, "disagree": 0, "too_close_to_tell": 3}, "mean_difference": -0.847, "mean_absolute_difference_as_percent_of_the_mean_size": 21.6, "mean_absolute_difference_in_changes_between_members_as_percent_of_their_mean_size": 11.8}}}, {"quantity": "the excess volume, in Å³/Å²", "methods_and_checks": ["DFT at 0 K in the DFT code, on the lowest form that a search with potentials found, but for any that was set aside. r²SCAN relaxed it, and PBEsol and RPBE are single points, scaled to their own bulk volumes. The parted faces keep the boundary's repeat, with no larger reconstruction, and may keep part of the boundary. This sort missed its lab check, of clean boundaries in metals. The median of three of our higher-energy boundaries stood for a polycrystal. The energies were measured hot, and ours are at 0 K. Works of separation are unchecked."], "members": [{"member": "0.0°, Σ9 (114)[1-10] symmetric tilt boundary", "r²SCAN": 0.16}, {"member": "13.3°, Σ9 (5 5 11)/(1 1 13)[1-10] asymmetric tilt boundary", "note": "The grains are distorted even in their middles (an atom's neighbours lie up to 0.16 Å from their places), so the two boundaries interact. ", "r²SCAN": 0.16}, {"member": "35.3°, Σ9 (111)/(-1-15)[1-10] asymmetric tilt boundary", "r²SCAN": 0.22}, {"member": "54.7°, Σ9 (552)/(-1-12)[1-10] asymmetric tilt boundary", "r²SCAN": 0.25}, {"member": "64.8°, Σ9 (771)/(-5-57)[1-10] asymmetric tilt boundary", "r²SCAN": 0.27}, {"member": "74.2°, Σ9 (11 11 -1)/(-1-11)[1-10] asymmetric tilt boundary", "r²SCAN": 0.29}, {"member": "90.0°, Σ9 (221)[1-10] symmetric tilt boundary", "r²SCAN": 0.27}]}]}